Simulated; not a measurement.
{"formula": "Ba3Bi2ScO9", "space_group": "P-3m1", "property": "electric field gradients and quadrupole couplings", "method": {"name": "r²SCAN", "program": "dft", "known_error": "In our tests on 74 crystals, 83 quadrupole couplings of various elements lay typically 10% from the measured ones, and within 25% four times in five, though small ones can be far off."}, "notes": ["The gradients are for atoms at rest. Vzz is the tensor's principal value of largest size. A coupling is the size of eQVzz/h, for the isotope's tabulated quadrupole moment Q (Stone, IAEA, INDC(NDS)-0833, 2021, and for Bi arXiv:2503.19488). A site's number counts its element's sites in the structure's order. The gradients are calculated with harder PAW data than usual, which can change the gradients at elements other than Bi by about a tenth.", "Spin–orbit coupling is left out, which can move the gradients at and beside Bi. In our tests it moved some heavy elements' by next to nothing, and Bi's in Bi₂Se₃ by over half."], "caution": "Some of these results are doubtful; see the notes after them.", "structure": {"cell": {"a": 6.011, "c": 7.378}, "sites": [["Ba", "1a", 0, 0, 0], ["Ba", "2d", "1/3", "2/3", 0.3366], ["Bi", "2d", "1/3", "2/3", 0.824], ["Sc", "1b", 0, 0, 0.5], ["O", "3e", 0.5, 0, 0], ["O", "6i", 0.165, 0.835, 0.6639]], "relaxed_in": "r²SCAN", "starting_structure": "a calculated one from the Alexandria database"}, "values": {"sites": {"Ba1": {"Vzz_1e21_V_per_m2": -1.61, "asymmetry": 0.0, "isotope": "137Ba", "quadrupole_coupling_size_MHz": 9.21, "highest_NQR_line_MHz": 4.6}, "Ba2": {"Vzz_1e21_V_per_m2": 1.12, "asymmetry": 0.0, "isotope": "137Ba", "quadrupole_coupling_size_MHz": 6.37, "highest_NQR_line_MHz": 3.18}, "Bi": {"Vzz_1e21_V_per_m2": -3.63, "asymmetry": 0.0, "Vzz_axis": "along c", "isotope": "209Bi", "quadrupole_coupling_size_MHz": 37.1, "highest_NQR_line_MHz": 6.18}, "Sc": {"Vzz_1e21_V_per_m2": -0.54, "asymmetry": 0.0, "isotope": "45Sc", "quadrupole_coupling_size_MHz": 2.85, "highest_NQR_line_MHz": 0.61}, "O1": {"Vzz_1e21_V_per_m2": 13.5, "asymmetry": 0.01, "isotope": "17O", "quadrupole_coupling_size_MHz": 8.35, "highest_NQR_line_MHz": 2.5}, "O2": {"Vzz_1e21_V_per_m2": 7.84, "asymmetry": 0.01, "isotope": "17O", "quadrupole_coupling_size_MHz": 4.85, "highest_NQR_line_MHz": 1.46}}}, "ground_state": {"method": "r²SCAN", "program": "dft", "energy_above_hull_meV_per_atom": 25, "magnetic_order": "none"}, "notes_on_the_results": {"notes": ["By Löwdin's projections, Bi's p orbital along the axis of Vzz holds 0.57 electrons, and the two across it 0.56 each on average. These counts move charge from anions to cations, so they compare only between sites with like neighbours, and to about 0.03 electron. In our tests an imbalance of under 0.2 electron followed the gradient poorly.", "At Ba1, Ba2, Sc, O1 and O2, a coarser mesh of k-points may change the gradient by up to a quarter, or by 0.04 × 10²¹ V/m² where it is small.", "The remaining notes are on the crystal's structure and ground state.", "By the formula's charges, its Bi has a partly filled s shell, so in the real crystal those ions may split into two valences and open a gap. In our tests BaBiO₃, SrBiO₃ and BiO₂ were metals with one Bi site, but had gaps in lower forms with two."]}, "run_times": {"this_property": ["r²SCAN single point with electric field gradients, 2 runs (15 atoms, 800 eV cutoff): 17 s (448 k-points) and 31 s (972 k-points) on 16 vCPUs (AMD EPYC).", "r²SCAN single point (15 atoms, 448 k-points): 10 s on 16 vCPUs (AMD EPYC).", "Together these used 15 vCPU-minutes."]}}